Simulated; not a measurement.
{"material": "amorphous SiO₂/largely crystalline HfO₂ with an oxide layer of 75% Ag and 25% Mg", "family": "dipole layers between amorphous silica and largely crystalline hafnia", "design": {"dopant": "Mg", "codopant": "Ag", "share": 75}, "added_cations_1e14_per_cm2": {"Ag": 5.44, "Mg": 1.81}, "method": "Learned potentials made this structure. NEP89 quenched the two films, and PET-MAD relaxed them, and then, with every mass set to 25 u, melted the middle of the stack at 5000 K, held it at 3200 K for 4.5 ps, cooled it to 1400 K in 9 ps and then to 100 K, and relaxed it. r²SCAN at 500 eV (PAW, Γ point, dipole correction) then relaxed it for up to 12 steps, towards 0.12 eV/Å. Atoms tagged 0 stayed where the potentials put them, and those tagged 2 moved as one body. The undoped stacks' and crystalline oxides' values were calculated beforehand in the DFT code, with the same PAW files. A threshold shift is the vacuum step of a blank, which is the same stack with a layer of HfO₂, less this stack's.", "check_against_measurements": "This method missed its check: for six elements, differences between mean shifts were 0.32 V off, where 0.25 was allowed and predicting no change gives 0.44. That supports a large change's direction, and not its size. The other quantities are unchecked. No measured shift was compared for Ag.", "limits": "There is no silicon channel, gate metal or fixed charge, and the layer was put at the interface by hand. The potentials have no explicit long-range electrostatics. PET-MAD's energies favour large dipoles more than r²SCAN's do, so it probably exaggerates differences between layers. The slab's free faces can set its gap. The melt's height is fixed by an assumed volume for each oxide, which the added thickness mostly repeats.", "note": "This is one small glass. Its step scatters from glass to glass by 0.6 to 1.2 V, depending on the layer, so only the mean of many is a prediction. A state's shares are as the DFT code divides it among the atoms, and another division would give other shares.", "zero_of_the_shifts": "The blank only adds HfO₂ to HfO₂, which should shift nothing, yet its vacuum step lies 0.26 ± 0.05 V from that of the stack with no layer, for an unknown cause. So the zero of these shifts is unsure by about that much, and those from the blank were mostly more negative than the measured ones.", "threshold_shift_of_all_cells_V": {"mean": -0.831, "standard_error": 0.078, "cells": 123, "mean_from_the_stack_with_no_layer": -0.569}, "r2SCAN": {"vacuum_step_hafnia_less_silica_eV": -0.17, "slab_gap_eV": 1.554, "highest_filled_state_shares": {"O": 0.94, "Si": 0.0, "Hf": 0.05, "Ag": 0.0, "Mg": 0.01}, "lowest_empty_state_shares": {"O": 0.32, "Si": 0.02, "Hf": 0.03, "Ag": 0.63, "Mg": 0.01}, "threshold_shift_V": -1.475, "largest_force_left_eV_per_angstrom": 0.106, "dopants": {"Ag": {"effective_coordination_number": 2.13, "oxygen_bond_angstrom": 2.2, "share_of_its_oxygens_on_Si": 0.42, "share_of_its_oxygens_on_Hf": 0.67}, "Mg": {"effective_coordination_number": 3.73, "oxygen_bond_angstrom": 1.985, "share_of_its_oxygens_on_Si": 0.25, "share_of_its_oxygens_on_Hf": 0.75}}, "Si_O_Si_bridges": 45, "oxygens_on_one_Si": 6, "O_O_bonds": 0}, "structure_from_the_learned_potentials": {"cell_angstrom": [10.5, 10.5, 29.0], "elements": "O O O O O O Si Si Si O O O Si O Si Si Si Si O O O O O Si O O O Si O O Si O O O Si O O O Si O O Si O O O O O Si Si O Si O O O O O Si O O Si O Si O Si Si Si O O Si O O O O Hf Hf O Hf Hf O O Hf O O O Hf O O O O O O O Hf O Hf O O O O O Hf Hf O O O Hf Hf Hf O Hf O Hf O O O Hf O Hf O O O O O Hf O O O O O Hf O O Hf O Hf O O O Hf O O Hf Hf O O Ag Mg Ag Ag Ag Mg O O Ag Ag O O", "tags": "1100110000001101000110000111010110110110110000010000101110000101010101111222211212222121212221212122212221121111211212122121111222121111111122121111111111111", "positions_angstrom": [[9.382, 6.357, 13.018], [3.532, 5.267, 10.806], [2.245, 6.961, 6.222], [9.739, 0.756, 5.436], [0.82, 1.254, 11.425], [7.388, 10.035, 10.218], [4.377, 3.445, 7.004], [8.325, 4.834, 6.784], [2.793, 5.748, 7.151], [3.972, 4.904, 6.371], [1.731, 2.239, 9.074], [9.006, 8.667, 5.763], [4.633, 1.487, 11.809], [4.434, 0.634, 13.173], [6.05, 4.673, 9.012], [7.919, 9.375, 11.623], [5.438, 9.182, 6.84], [8.047, 7.608, 6.56], [8.058, 1.578, 7.206], [3.252, 2.16, 11.3], [3.628, 7.9, 10.656], [2.16, 9.079, 7.973], [0.265, 2.458, 7.012], [9.608, 6.411, 8.795], [4.755, 3.789, 8.564], [6.976, 3.805, 10.008], [1.55, 6.655, 11.687], [0.47, 10.174, 11.46], [3.973, 8.956, 6.164], [7.21, 5.248, 12.034], [6.451, 1.424, 7.084], [5.699, 2.727, 11.987], [2.742, 5.057, 13.304], [10.213, 9.863, 7.643], [8.471, 6.312, 11.695], [1.348, 3.886, 11.243], [1.187, 9.284, 5.565], [5.616, 6.124, 9.632], [3.005, 6.424, 14.225], [9.506, 5.06, 7.897], [9.308, 5.98, 10.336], [2.235, 5.14, 11.758], [5.422, 9.258, 8.483], [1.712, 4.614, 7.622], [3.032, 2.526, 6.89], [6.487, 8.022, 6.434], [5.645, 2.652, 6.372], [4.054, 6.5, 9.885], [9.346, 2.083, 6.346], [3.34, 6.514, 8.463], [2.411, 8.58, 6.437], [6.914, 4.845, 7.631], [6.996, 9.722, 12.89], [8.411, 7.38, 8.169], [0.517, 9.55, 10.024], [9.471, 9.885, 12.019], [1.777, 2.387, 10.706], [0.404, 7.352, 8.566], [8.251, 6.157, 5.847], [1.647, 2.975, 7.645], [6.047, 0.08, 6.28], [2.533, 7.958, 11.877], [5.942, 1.275, 8.617], [7.083, 3.588, 11.617], [10.173, 9.781, 6.022], [5.955, 10.422, 9.513], [8.738, 3.546, 5.862], [4.984, 0.298, 10.745], [0.667, 8.96, 8.586], [4.192, 6.179, 15.221], [1.67, 9.311, 12.204], [8.313, 2.9, 12.322], [8.843, 2.212, 19.72], [1.997, 4.424, 22.032], [8.994, 4.417, 22.038], [0.246, 0.282, 21.74], [0.251, 7.007, 23.133], [7.498, 8.369, 19.445], [6.223, 7.047, 18.46], [7.249, 5.532, 21.753], [5.234, 0.255, 18.373], [7.249, 0.283, 21.747], [5.5, 5.863, 23.564], [0.23, 3.004, 21.549], [3.747, 1.754, 23.133], [9.09, 9.751, 19.923], [1.996, 0.614, 23.55], [5.331, 4.371, 19.958], [5.494, 3.052, 23.518], [2.273, 4.356, 19.994], [2.006, 8.307, 23.496], [3.765, 8.256, 21.545], [0.242, 1.755, 23.132], [1.325, 2.011, 15.467], [3.756, 7.009, 23.133], [4.258, 9.12, 17.74], [9.001, 8.304, 23.51], [6.827, 1.267, 17.772], [2.002, 5.867, 23.556], [1.989, 3.054, 23.499], [5.501, 9.669, 22.029], [10.124, 7.0, 14.742], [8.997, 0.609, 23.558], [3.75, 0.283, 21.738], [5.506, 8.305, 23.508], [6.98, 2.743, 19.283], [2.4, 8.463, 18.474], [5.5, 4.418, 22.041], [7.561, 4.138, 18.068], [10.332, 1.024, 19.726], [1.479, 2.005, 19.013], [5.117, 7.449, 16.66], [5.492, 0.609, 23.556], [0.431, 7.859, 18.156], [1.564, 6.793, 14.829], [7.245, 1.755, 23.14], [10.193, 0.613, 17.722], [8.996, 9.668, 22.031], [5.883, 9.567, 19.86], [9.004, 5.862, 23.562], [3.755, 3.004, 21.552], [6.677, 6.279, 16.085], [3.753, 5.531, 21.748], [9.965, 9.195, 17.157], [5.194, 1.732, 19.74], [3.611, 1.341, 17.72], [5.497, 8.909, 15.351], [8.988, 3.052, 23.516], [7.243, 3.002, 21.555], [1.999, 9.673, 22.025], [8.755, 6.71, 19.408], [0.247, 5.53, 21.747], [3.691, 5.654, 19.338], [3.479, 6.772, 17.687], [1.7, 1.062, 17.176], [9.442, 6.166, 16.307], [9.83, 8.918, 15.146], [8.052, 8.796, 17.531], [3.423, 2.734, 19.381], [3.723, 4.085, 17.967], [0.245, 8.254, 21.547], [7.253, 7.009, 23.14], [7.9, 5.965, 17.624], [7.255, 8.253, 21.55], [1.851, 9.871, 19.821], [2.816, 3.846, 16.002], [5.194, 9.37, 13.566], [7.042, 10.384, 15.95], [6.705, 5.666, 14.116], [2.662, 0.964, 14.244], [0.2, 7.0, 19.928], [1.653, 9.638, 16.808], [2.191, 6.957, 19.836], [7.654, 1.23, 13.428], [10.199, 0.679, 14.572], [3.461, 7.722, 13.218], [7.846, 7.775, 11.425]]}, "structure_after_r2SCAN": {"cell_angstrom": [10.5, 10.5, 29.0], "elements": "O O O O O O Si Si Si O O O Si O Si Si Si Si O O O O O Si O O O Si O O Si O O O Si O O O Si O O Si O O O O O Si Si O Si O O O O O Si O O Si O Si O Si Si Si O O Si O O O O Hf Hf O Hf Hf O O Hf O O O Hf O O O O O O O Hf O Hf O O O O O Hf Hf O O O Hf Hf Hf O Hf O Hf O O O Hf O Hf O O O O O Hf O O O O O Hf O O Hf O Hf O O O Hf O O Hf Hf O O Ag Mg Ag Ag Ag Mg O O Ag Ag O O", "tags": "1100110000001101000110000111010110110110110000010000101110000101010101111222211212222121212221212122212221121111211212122121111222121111111122121111111111111", "positions_angstrom": [[9.376, 6.36, 13.034], [3.489, 5.236, 10.784], [2.245, 6.961, 6.222], [9.739, 0.756, 5.436], [0.821, 1.232, 11.407], [7.361, 10.024, 10.229], [4.377, 3.445, 7.004], [8.325, 4.834, 6.784], [2.793, 5.748, 7.151], [3.972, 4.904, 6.371], [1.731, 2.239, 9.074], [9.006, 8.667, 5.763], [4.625, 1.535, 11.803], [4.403, 0.756, 13.205], [6.05, 4.673, 9.012], [7.877, 9.394, 11.657], [5.438, 9.182, 6.84], [8.047, 7.608, 6.56], [8.058, 1.578, 7.206], [3.248, 2.198, 11.277], [3.605, 7.873, 10.681], [2.16, 9.079, 7.973], [0.265, 2.458, 7.012], [9.608, 6.411, 8.795], [4.755, 3.789, 8.564], [6.999, 3.82, 9.994], [1.507, 6.629, 11.654], [0.44, 10.164, 11.46], [3.973, 8.956, 6.164], [7.227, 5.222, 12.057], [6.451, 1.424, 7.084], [5.689, 2.766, 11.958], [2.714, 5.036, 13.289], [10.213, 9.863, 7.643], [8.452, 6.323, 11.721], [1.301, 3.87, 11.238], [1.187, 9.284, 5.565], [5.598, 6.11, 9.647], [2.937, 6.384, 14.248], [9.506, 5.06, 7.897], [9.282, 6.017, 10.34], [2.196, 5.122, 11.75], [5.422, 9.258, 8.483], [1.712, 4.614, 7.622], [3.032, 2.526, 6.89], [6.487, 8.022, 6.434], [5.645, 2.652, 6.372], [4.033, 6.481, 9.9], [9.346, 2.083, 6.346], [3.34, 6.514, 8.463], [2.411, 8.58, 6.437], [6.914, 4.845, 7.631], [6.953, 9.814, 12.894], [8.411, 7.38, 8.169], [0.47, 9.546, 10.01], [9.439, 9.894, 12.019], [1.76, 2.382, 10.708], [0.404, 7.352, 8.566], [8.251, 6.157, 5.847], [1.647, 2.975, 7.645], [6.047, 0.08, 6.28], [2.489, 7.923, 11.891], [5.942, 1.275, 8.617], [7.099, 3.574, 11.602], [10.173, 9.781, 6.022], [5.939, 10.426, 9.528], [8.738, 3.546, 5.862], [4.964, 0.32, 10.756], [0.667, 8.96, 8.586], [4.098, 6.163, 15.276], [1.63, 9.28, 12.184], [8.321, 2.818, 12.236], [8.731, 2.19, 19.818], [1.896, 4.385, 22.139], [8.893, 4.379, 22.146], [0.144, 0.243, 21.848], [0.149, 6.968, 23.241], [7.419, 8.338, 19.554], [6.163, 7.034, 18.508], [7.147, 5.494, 21.861], [5.136, 0.23, 18.487], [7.147, 0.245, 21.855], [5.398, 5.824, 23.672], [0.128, 2.965, 21.657], [3.645, 1.715, 23.24], [8.986, 9.72, 20.022], [1.894, 0.575, 23.658], [5.248, 4.342, 20.06], [5.392, 3.013, 23.625], [2.186, 4.322, 20.095], [1.904, 8.268, 23.604], [3.663, 8.217, 21.652], [0.14, 1.716, 23.24], [1.258, 2.033, 15.562], [3.654, 6.97, 23.24], [4.18, 9.095, 17.788], [8.9, 8.266, 23.618], [6.716, 1.252, 17.877], [1.9, 5.828, 23.664], [1.887, 3.015, 23.607], [5.399, 9.63, 22.136], [10.05, 6.951, 14.808], [8.896, 0.57, 23.665], [3.648, 0.245, 21.846], [5.404, 8.266, 23.615], [6.866, 2.738, 19.397], [2.322, 8.432, 18.57], [5.398, 4.379, 22.148], [7.474, 4.122, 18.174], [10.224, 1.012, 19.844], [1.377, 1.974, 19.13], [5.04, 7.423, 16.735], [5.39, 0.57, 23.663], [0.356, 7.809, 18.238], [1.482, 6.718, 14.837], [7.143, 1.716, 23.248], [10.109, 0.58, 17.837], [8.895, 9.629, 22.138], [5.785, 9.52, 19.949], [8.902, 5.823, 23.669], [3.653, 2.966, 21.659], [6.598, 6.242, 16.143], [3.651, 5.492, 21.856], [9.902, 9.159, 17.268], [5.098, 1.695, 19.859], [3.499, 1.293, 17.841], [5.47, 8.87, 15.386], [8.886, 3.013, 23.623], [7.141, 2.963, 21.662], [1.897, 9.634, 22.132], [8.662, 6.672, 19.492], [0.145, 5.491, 21.855], [3.603, 5.616, 19.449], [3.422, 6.729, 17.782], [1.597, 1.062, 17.283], [9.352, 6.09, 16.338], [9.782, 8.861, 15.236], [7.996, 8.744, 17.614], [3.317, 2.689, 19.506], [3.662, 4.033, 18.091], [0.143, 8.216, 21.655], [7.151, 6.97, 23.247], [7.828, 5.937, 17.705], [7.153, 8.214, 21.657], [1.773, 9.821, 19.913], [2.796, 3.93, 16.126], [5.177, 9.487, 13.652], [6.932, 10.341, 16.122], [6.689, 5.654, 14.169], [2.837, 1.488, 14.371], [0.109, 6.964, 20.038], [1.568, 9.643, 16.908], [2.106, 6.93, 19.926], [7.763, 1.266, 13.595], [10.36, 0.476, 14.679], [3.377, 7.679, 13.247], [7.8, 7.785, 11.491]]}, "run_times": ["melt and quench of 2 cells with the learned potential PET-MAD, 64 runs (157 atoms): 2,581 to 6,597 s each on 4 vCPUs (AMD EPYC, Intel Xeon).", "r²SCAN relaxation, 125 runs (157 atoms): 120 to 1,118 s each on 16 vCPUs (AMD EPYC, Intel Xeon).", "HSE06 single point, 4 runs (157 atoms): 373 to 488 s each on 16 vCPUs (AMD EPYC)."]}